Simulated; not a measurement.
{"material": "amorphous SiO₂/largely crystalline HfO₂ with an oxide layer of 75% Ge and 25% Pa", "family": "dipole layers between amorphous silica and largely crystalline hafnia", "design": {"dopant": "Pa", "codopant": "Ge", "share": 75}, "added_cations_1e14_per_cm2": {"Ge": 5.44, "Pa": 1.81}, "method": "Learned potentials made this structure. NEP89 quenched the two films, and PET-MAD relaxed them, and then, with every mass set to 25 u, melted the middle of the stack at 5000 K, held it at 3200 K for 4.5 ps, cooled it to 1400 K in 9 ps and then to 100 K, and relaxed it. r²SCAN in our DFT code at 500 eV (PAW, Γ point, dipole correction) then relaxed it for up to 12 steps, towards 0.12 eV/Å. Atoms tagged 0 stayed where the potentials put them, and those tagged 2 moved as one body. The undoped stacks' and crystalline oxides' values were calculated beforehand in our DFT code, with the same PAW files. A threshold shift is the vacuum step of a blank, which is the same stack with a layer of HfO₂, less this stack's.", "check_against_measurements": {"summary": "This method missed its check against measured shifts twice. At first, against the stack with no layer, only three of La, Al, Y, Mg and Sc had the right sign, where four were asked. The blank was brought in after that, and Ti, Ta, Sr and three lanthanides were tried, the last with Y standing in for them in the melt. Differences between layers were then 0.32 V off (root mean square), where 0.25 was allowed and predicting no change gives 0.44. Against the blank, ten of the 11 shifts were too negative, and two of the three measured as positive weren't reproduced. The most negative shift was about twice the largest reported for it, and for the four new elements with negative measured shifts, differences were no better than predicting none. So the check supports a large change's direction, and not its size. Most measured doses are unknown, and two values are inferred from abstracts. The other elements, and the gap, thickness and energy, are unchecked.", "properties": {"threshold shift": {"bar": "missed, with differences between layers 0.32 V off, where 0.25 was allowed and predicting no change gives 0.44, and two of three measured positive shifts not reproduced", "least_change_taken_as_resolved": "0.75 V"}}}, "limits": "There is no silicon channel, gate metal or fixed charge, and the layer was put at the interface by hand. The potentials have no explicit long-range electrostatics. PET-MAD's energies favour large dipoles more than r²SCAN's do, so it probably exaggerates differences between layers. The slab's free faces can set its gap. The melt's height is fixed by an assumed volume for each oxide, which the added thickness mostly repeats.", "zero_of_the_shifts": "The blank only adds HfO₂ to HfO₂, which should shift nothing, yet its vacuum step lies 0.26 ± 0.05 V from that of the stack with no layer, for an unknown cause. So the zero of these shifts is unsure by about that much, and those from the blank were mostly more negative than the measured ones. This layer's mean shift is negative from the blank and positive from the stack with no layer, so the calculation doesn't show which way it moves a threshold.", "cells": 125, "threshold_shift_V": {"mean": -0.126, "standard_error": 0.066}, "added_thickness_angstrom": {"mean": 2.863, "standard_error": 0.022}, "slab_gap_r2SCAN_plus_HSE06_opening_eV": {"mean": 4.361, "standard_error": 0.052}, "energy_per_cation_from_crystalline_oxide_eV": {"mean": 0.304, "standard_error": 0.036}, "single_cells_shifts_V": [0.03, -0.36, -0.91, -1.3, -1.55, 1.17, -0.11, -0.32, -0.68, -0.32, -0.5, -0.81, 0.08, -0.61, -0.2, 0.4, -0.91, 0.84, 0.08, -0.33, -0.1, 1.92, 0.43, 0.5, -0.32, 1.33, -0.01, -0.35, -0.56, -0.12, -0.79, -0.98, -0.36, 0.45, 0.23, -0.18, 0.87, -0.25, -1.0, -0.2, 0.08, 0.61, -0.18, -1.16, 0.4, 0.77, -0.44, 0.65, -0.49, -0.13, -0.28, 0.56, 1.02, -0.01, -0.7, -0.61, -0.28, -0.81, 0.44, -0.14, 1.01, -1.13, -0.32, 0.33, 0.61, 0.28, 0.07, 0.25, 0.52, 0.53, 1.1, -0.42, 0.27, -1.14, -0.78, 1.14, -1.02, 0.14, 0.08, 0.56, 0.19, -0.14, -0.71, -0.21, 0.78, -0.83, -0.98, 0.62, 0.64, 0.33, 0.47, 0.61, -1.2, -1.82, 0.36, -1.82, -1.36, 0.17, -1.91, 0.46, 0.47, -0.5, -0.7, 0.03, -0.05, -0.44, 0.38, 0.09, -1.29, -0.36, -0.88, 0.71, -0.23, 0.62, -0.94, -0.03, -0.28, 0.62, 1.44, 0.68, -0.29, -0.04, -1.26, -0.93, -1.74], "report": "Means over 125 cells, each ± its standard error. Learned potentials melted, quenched and relaxed them, and r²SCAN relaxed their middles further.\nLeft out: 3 because the gap was under 0.2 eV.\nThreshold shift from the blank: −0.13 ± 0.07 V. Single cells scatter by 0.74 V, with quartiles of −0.61, −0.13 and +0.44 V.\nThat is a dipole of −0.05 ± 0.02 D for each added cation, counted positive where the hafnia's side is positive.\nFrom the stack with no layer, the shift would be +0.14 ± 0.07 V. The check against measurements didn't settle which zero is better. The two zeros give opposite signs here.\nFormal ionic charges on the same atoms, with no electronic screening, would give −0.47 ± 0.28 V from the blank.\nIn 4 of the cells, HSE06 at fixed atoms moves the shift by −0.04 ± 0.01 V. That isn't included.\nNo measured shift was compared for Ge.\nNo measured shift was compared for Pa.\nGe: effective coordination number 4.1, with Ge–O bonds of 1.77 Å. Of its oxygens, 31% also bind Si and 51% Hf. Its depths have a standard deviation of 2.0 Å.\nPa: effective coordination number 5.1, with Pa–O bonds of 2.16 Å. Of its oxygens, 20% also bind Si and 62% Hf. Its depths have a standard deviation of 1.9 Å.\nAgainst the stack with no layer, Si–O–Si bridges change by −1.6 ± 0.2 a cell, and oxygens on just one Si by +3.2 ± 0.4. Against the blank, whose HfO₂ itself opens about two bridges, they change by +0.5 ± 0.2 and −0.9 ± 0.4.\nThickness added to the stack with no layer: +2.86 ± 0.02 Å. The melt was held 2.73 Å taller, by an assumed 37.7 Å³ for each added cation with its oxygen, so this thickness mostly repeats an input.\nGap of the whole slab: 4.36 ± 0.05 eV, against 5.09 in the blank. It is r²SCAN's mean of 2.85 eV, plus the 1.52 eV that HSE06 adds in 4 of the cells.\nIn r²SCAN the highest filled state lies 94% on O, with 36% in the two unmelted outer layers. In r²SCAN the lowest empty state lies 86% on Pa, 12% on O, with 1% in the two unmelted outer layers. A state's shares are as our DFT code divides it among the atoms, and another division would give other shares.\nEnergy to take in a cation from GeO₂ (space group 136, relaxed in r²SCAN in VASP) and Pa₂O₅ (space group 15, relaxed in r²SCAN in VASP): +0.30 ± 0.04 eV. It includes what the fast quench leaves in the glass.\nr²SCAN's root mean square force on the melted atoms was 0.24 eV/Å before it relaxed them. The largest force left in a cell has a median of 0.10 eV/Å, and is at most 5.86.", "run_times": ["melt and quench of 2 cells with the learned potential PET-MAD, 64 runs (169 atoms): 3,075 to 6,263 s each on 4 vCPUs (AMD EPYC, Intel Xeon).", "r²SCAN relaxation in our DFT code, 128 runs (169 atoms): 196 to 2,552 s each on 16 vCPUs (AMD EPYC, Intel Xeon).", "HSE06 single point in our DFT code, 4 runs (169 atoms): 433 to 587 s each on 16 vCPUs (AMD EPYC)."]}